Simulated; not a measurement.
{"formula": "La4Rh4O11", "space_group": "Pm", "property": "elastic stiffness", "method": {"name": "r²SCAN, from the stresses under strains of about 1% with the atoms relaxed, at 0 K", "program": "dft", "known_error": "In our tests of r²SCAN on semiconductors and insulators without moments, the bulk modulus was typically 6% from the measured one (167 crystals), and the shear modulus 4%, mostly too high (57). The strained cells have tetrahedra with Blöchl's correction."}, "notes": ["The constants are the independent ones, in Voigt's notation, with x along a and y in the plane of a and b.", "The first three moduli are a polycrystal's, as Hill's means of Reuss's and Voigt's bounds, and they give the sound speeds and the Debye temperature. The hydrostatic bulk modulus is a single crystal's, in the limit of zero pressure. The minimum conductivity is Cahill's estimate of what vibrations alone would carry in the same solid fully disordered, at high temperature, and isn't the crystal's.", "An elastically stable crystal can still have unstable vibrations."], "caution": "The crystal's structure or ground state is in some doubt; see the notes after the results.", "values": {"bulk_modulus_GPa": 171, "shear_modulus_GPa": 61.2, "young_modulus_GPa": 164, "poisson_ratio": 0.34, "elastically_stable": true, "elastic_constants_GPa": {"C11": 239, "C12": 117, "C13": 178, "C22": 271, "C23": 104, "C33": 238, "C44": 65.5, "C55": 107, "C66": 47.9, "C15": -7.4, "C25": -13.4, "C35": -4.0, "C46": -1.7}, "density_g_per_cm3": 7.7, "hydrostatic_bulk_modulus_GPa": 170, "bulk_modulus_bounds_GPa": [170, 172], "shear_modulus_bounds_GPa": [55.2, 67.3], "universal_anisotropy_index": 1.1, "bulk_over_shear_modulus": 2.79, "young_moduli_along_x_y_z_GPa": [99.1, 210, 104], "linear_compressibilities_along_x_y_z_per_TPa": [1.56, 2.25, 2.06], "longitudinal_sound_speed_km_per_s": 5.73, "transverse_sound_speed_km_per_s": 2.82, "mean_sound_speed_km_per_s": 3.17, "debye_temperature_K": 401, "minimum_lattice_thermal_conductivity_W_per_m_K": 1.1}, "structure": {"cell": {"a": 5.487, "b": 7.77, "c": 5.782, "beta": 90.21}, "sites": [["La", "1a", 0, 0, 0], ["La", "1a", 0.4714, 0, 0.5058], ["La", "1b", 0.4886, 0.5, 0.6335], ["La", "1b", 0.9536, 0.5, 0.1336], ["Rh", "2c", 0.4788, 0.2528, 0.0682], ["Rh", "2c", 0.9835, 0.27, 0.5689], ["O", "1a", 0.5805, 0, 0.0922], ["O", "1a", 0.9009, 0, 0.5873], ["O", "1b", 0.3724, 0.5, 0.045], ["O", "2c", 0.1744, 0.2097, 0.2678], ["O", "2c", 0.2871, 0.2079, 0.7674], ["O", "2c", 0.6696, 0.3021, 0.3718], ["O", "2c", 0.7833, 0.3051, 0.8653]], "relaxed_in": "r²SCAN", "starting_structure": "a calculated one from the Open Quantum Materials Database"}, "ground_state": {"method": "r²SCAN", "program": "dft", "energy_above_hull_meV_per_atom": 94, "magnetic_order": "none"}, "notes_on_the_results": {"notes": ["The remaining notes are on the crystal's structure and ground state.", "In r²SCAN, a gap as narrow as this crystal's is often half the real one, or less."]}, "run_times": {"this_property": ["r²SCAN relaxation in a fixed cell for the elastic constants, 8 runs (19 atoms, 1,056 k-points): from 89 s to 4.6 min (both of those: 7 steps) on 16 vCPUs, summing to 19 min."]}}